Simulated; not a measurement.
{"formula": "NaInO2", "space_group": "R-3m", "property": "an insulator's gap by self-consistent GW, the same whatever the starting functional", "method": {"name": "QSGW, starting from the crystal as relaxed in r²SCAN", "program": "VASP 6.6.1; our DFT code", "as_run": ["QSGW, by VASP on top of our DFT code's G₀W₀, on the structure that r²SCAN relaxed in our DFT code, without spin–orbit coupling or phonons. Starting from HSE06, the levels and orbitals are iterated in both G and the screening."], "by_quantity": ["band gap, least direct gap: QSGW"], "in_general": "Quasiparticle self-consistent GW iterates the levels and orbitals until they reproduce themselves, so it doesn't depend on the starting functional. Its screening lacks the attraction between electrons and holes and is too weak, so its gaps were 0.55 eV wider than measured ones on average over 154 crystals (Großmann and colleagues, 2025). Spin–orbit coupling and phonons, which both narrow gaps, are left out. Our DFT code calculates the first step and VASP the further cycles. Our own scripts extrapolate the first step in plane waves and k-points, add the cycles' change, corrected for their coarse mesh, and interpolate onto denser bands."}, "notes": ["QSGW, by VASP on top of our DFT code's G₀W₀, on the structure that r²SCAN relaxed in our DFT code, without spin–orbit coupling or phonons. Starting from HSE06, the levels and orbitals are iterated in both G and the screening."], "values": {"band_gap_by_QSGW_in_eV": 5.62, "least_direct_gap_by_QSGW_in_eV": 5.7}, "structure": {"cell": {"a": 3.241, "c": 16.317}, "sites": [["Na", "3a", 0, 0, 0], ["In", "3b", 0, 0, 0.5], ["O", "6c", 0, 0, 0.2381]], "relaxed_in": "r²SCAN", "starting_structure": "a calculated one from the Materials Project"}, "notes_on_the_results": {"notes": ["Band gap by QSGW: 5.62 eV, indirect, from the zone-boundary point k = (0, 0, 1.5) to Γ. The least direct gap is 5.70 eV, at Γ. Here k is in the reciprocal axes of the conventional cell.", "Between the two edge states HSE06 gives a gap of 3.59 eV, one step of GW from it gives 4.68 and QSGW gives 5.62.", "Spin–orbit coupling changes r²SCAN's gap by under 0.02 eV, which isn't included."], "on_the_method": {"caveats": ["The numerical error is about ±0.11 eV, its largest part from the cycles' basis."], "uncertainty_of_the_calculation": {"band gap": "0.11 eV"}}}, "run_times": {"this_calculation": ["Our DFT code, G₀W₀@HSE06 quasiparticle energies with their ground state, 2 runs (4 atoms, 129 bands, 100 eV screening cutoff): 9 s (50 k-points) and 14 s (108 k-points) on 4 vCPUs (AMD EPYC).", "Our DFT code, G₀W₀@r²SCAN quasiparticle energies with their ground state, 4 runs (4 atoms, 16 k-points): from 4 s (129 bands, 100 eV screening cutoff) to 15 s (920 bands, 400 eV screening cutoff) on 4 vCPUs (AMD EPYC), summing to 31 s.", "Our DFT code, r²SCAN single point with band energies (4 atoms, 196 k-points, bands at 24 k-points): 3 s on 4 vCPUs (AMD EPYC).", "Our DFT code, r²SCAN+SOC single point with band energies (4 atoms, 196 k-points, with a search for the band edges over many further k-points): 7 s on 4 vCPUs (AMD EPYC)."]}}